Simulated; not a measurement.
{"formula": "C12H12CdCl2N2", "space_group": "C2/c", "property": "effective masses", "method": {"name": "r²SCAN+rVV10 without spin–orbit coupling or phonons, as the bare bands' conductivity masses, averaged over each edge's carriers at 300 K", "program": "The DFT code and BoltzTraP2 26.3.1"}, "notes": ["A carrier's mass is the harmonic mean over directions.", "The distance to the next band is the least at one k-point, among the states within 0.1 eV of the edge.", "Values are capped at 50 mₑ. A heavier mass is only rough, and the interpolation's noise can make it far too light.", "Coordinates of k are in the reciprocal axes of the conventional cell.", "The remaining notes are on the crystal's structure and ground state.", "The gap in r²SCAN+rVV10 is typically 20 to 30% too narrow, by our tests."], "caution": "Some of these results are doubtful; see the notes after them.", "structure": {"cell": {"a": 19.639, "b": 9.217, "c": 7.097, "beta": 105.62}, "sites": [["N", "8f", 0.0645, 0.2041, 0.3815], ["H", "8f", 0.0504, 0.1583, 0.8327], ["H", "8f", 0.1492, 0.3187, 0.5457], ["H", "8f", 0.1699, 0.1458, 0.0454], ["H", "8f", 0.2358, 0.2855, 0.3044], ["H", "8f", 0.2493, 0.0679, 0.8385], ["H", "8f", 0.2167, 0.4647, 0.3612], ["Cd", "4e", 0, 0.4136, 0.25], ["C", "8f", 0.0359, 0.0751, 0.3179], ["C", "8f", 0.0731, 0.053, 0.8786], ["C", "8f", 0.13, 0.2104, 0.4988], ["C", "8f", 0.1411, 0.0456, -0.0004], ["C", "8f", 0.172, 0.0886, 0.5606], ["C", "8f", 0.2457, 0.1026, 0.6889], ["Cl", "8f", 0.0826, 0.4174, 0.9959]], "relaxed_in": "r²SCAN+rVV10", "starting_structure": "a measured one from the Crystallography Open Database"}, "values": {"electron_mass_mₑ": 8.3, "electron_masses_by_direction_mₑ": {"along c": 2.9, "normal to the bc plane": "over 50", "along b": "over 50"}, "electron_density_of_states_mass_mₑ": 9.2, "effective_density_of_conduction_states_at_300_K_per_cm3": 7e+20, "conduction_bottom_at": "Γ", "distance_to_the_next_conduction_band_eV": 0.25, "hole_mass_mₑ": 3.5, "hole_masses_by_direction_mₑ": {"at 7° from the normal to the bc plane": 1.6, "along b": 8.9, "at 7° from c": 9.9}, "hole_density_of_states_mass_mₑ": 4.3, "effective_density_of_valence_states_at_300_K_per_cm3": 2.2e+20, "valence_top_at": "zone-boundary point k = (1, 0, 0)", "distance_to_the_next_valence_band_eV": 0.06}, "ground_state": {"method": "r²SCAN+rVV10", "program": "dft", "energy_above_hull_meV_per_atom": 153, "magnetic_order": "none"}, "notes_on_the_results": {"notes": ["The conduction band comes within 0.02 eV of its bottom at the zone-boundary point k = (1, 0, 0) too.", "Electrons, whose edge lies at Γ: 2.90 mₑ along c, 110 normal to the bc plane and 140 along b, with a harmonic mean of 8.32. Their band comes within 0.02 eV of that edge at the zone-boundary point k = (1, 0, 0), where the gap counts as direct. Their density-of-states mass, with all bands and valleys, is 9.19 mₑ. At the edge's own wavevector, the next band lies 0.48 eV higher. Among the states within 0.1 eV of the edge, that vertical distance falls to about 0.25 eV.", "The remaining notes are on the crystal's structure and ground state.", "Its volume ends 5% smaller than in the measured structure from which it began. The calculation leaves out thermal and zero-point expansion."], "on_the_method": {"known_error": "We have no test on bands as narrow as its electrons' and holes', whose masses depend strongly on the functional, and whose real carriers often hop as small polarons."}}, "run_times": {"this_property": ["r²SCAN+rVV10 single point with band energies, 6 runs (58 atoms, 16 k-points): from 11 s (bands at 1 k-point) to 82 s (bands at 320 k-points) on 16 vCPUs (AMD EPYC), summing to 4.5 min.", "BoltzTraP2, band interpolation and Boltzmann transport (58 atoms, 8 bands, 430 irreducible k-points): 4 s on 4 vCPUs (AMD EPYC).", "Together these used 73 vCPU-minutes."]}}